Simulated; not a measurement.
{"formula": "YCuSb2", "space_group": "P4/nmm", "property": "optical response and colour of a metal", "method": {"name": "r²SCAN", "program": "dft", "known_error": "In our tests on 21 metals, its reflectance near 633 nm missed the measured one by 4 percentage points in the median, but by 19 to 28 in copper, TiN and AuAl₂, and in an earlier test by 38 in VN."}, "notes": ["The spectrum is that of independent particles, without local fields or spin–orbit coupling. The free electrons' damping isn't calculated, but taken as 0.1 eV. The transitions between bands are smeared by 0.1 eV, and their lifetimes, which would smooth peaks and dips, are left out.", "A reflectance is a flat surface's at normal incidence, and the colour is that of its mirror reflection in daylight. They and ε are means over polarisations. The film is free-standing and has that mean ε, and the sunlight is AM1.5G. The sphere is far smaller than the wavelength, and a value for a range is a mean over photon energy. The dip is the lowest clear local minimum from 390 to 750 nm, and its place is only rough.", "r²SCAN puts the filled d bands of Cu too high, so any transitions from them begin too low, in a true metal by some tenths of an eV.", "The lowest plasmon is taken as the first energy at which ε₁ rises through zero with an ε₂ under 2, or under 5 if that zero is sharp. The strongest peak of energy loss can lie far higher. Over 8 eV ε₁ often grazes zero, so the plasmon can be many eV wide, and another zero could have counted. Its energy hasn't been tested against measurement."], "structure": {"origin_choice": 2, "cell": {"a": 4.256, "c": 10.101}, "sites": [["Y", "2c", 0.25, 0.25, 0.2522], ["Cu", "2a", 0.75, 0.25, 0], ["Sb", "2b", 0.75, 0.25, 0.5], ["Sb", "2c", 0.25, 0.25, 0.8426]], "relaxed_in": "r²SCAN", "starting_structure": "a calculated one from the Materials Project"}, "values": {"unscreened_plasma_energy_of_free_electrons_eV": 4.96, "least_unscreened_plasma_energy_over_polarisations_eV": 2.12, "polarisation_of_plasmon_and_onset": "across c", "lowest_plasmon_eV": 15.32, "interband_onset_eV": null, "reflectance_percent": {"450 nm": 48, "550 nm": 48, "633 nm": 50, "650 nm": 50}, "permittivity_at_633_nm": {"ε1": 5.0, "ε2": 17}, "dip_in_reflectance": {"wavelength_nm": 500, "reflectance_percent": 47}, "interband_ε2": {"0.5 eV": 20, "0.75 eV": 19, "1 eV": 17, "1.25 eV": 16, "1.5 eV": 16, "2 eV": 17, "3 eV": 19, "5 eV": 8.4}, "colour_CIELAB": {"L*": 75, "a*": 2, "b*": 0, "C*": 2}, "sunlight_absorbed_by_an_opaque_piece_percent": 45, "daylight_through_a_10_nm_film_percent": 26, "width_of_hyperbolic_range_eV": 0.25, "absorption_of_a_small_sphere_in_water_um2_per_um3": {"400 to 700 nm": 13, "700 to 1350 nm": 6.0}, "mean_interband_ε2_from_800_to_2500_nm": 17}, "ground_state": {"method": "r²SCAN", "program": "dft", "energy_above_hull_meV_per_atom": 0, "magnetic_order": "none"}, "notes_on_the_results": {"notes": ["The free electrons' plasma energy is 4.96 eV (5.9 across c and 2.1 along c). The plasmon is given for light polarised across c, where the crystal conducts best. That polarisation's ε₁ first rises through zero at 2.08 eV, but with an ε₂ of 15 that is too damped to count as a plasmon. The lowest zero that is sharp, or has little loss, is the plasmon at 15.32 eV.", "Up to 8 eV, the mean ε₂ of the transitions between bands has a local peak of 19 at 3.0 eV. For light polarised across c, the ε₂ of the transitions between bands is already over 1 at 0.3 eV, the lowest energy that is looked at, so no onset is given. A clear window, in which it stays under 1 just above the plasmon, is looked for only where the plasmon lies under 5 eV.", "At 633 nm, by axis, ε is −0.36 + 16i across c and 16 + 18i along c. Depending on the polarisation, it reflects 51% across c and 47% along c, a contrast of 3 points by the unrounded values.", "The absorption of a small sphere of it in water has no strong, clear peak between 0.5 and 5 eV, but rises to 63 μm² per μm³ by 5 eV. The sphere's plasmon needs ε₁ near −3.5 and a small ε₂.", "From 0.78 eV to 1.03 eV the crystal is hyperbolic: ε₁ is negative for one polarisation and positive for another, and in both larger in size than ε₂. The loss matters least at 0.84 eV, where ε is −34 + 29i across c and 15 + 14i along c. Its lower end is set by the positive ε₁, where ε is 14 + 14i along c. Its upper end is set by the negative ε₁, where ε is −21 + 21i across c."]}, "run_times": {"this_property": ["r²SCAN single point with independent-particle optics (8 atoms, 294 k-points, 62 empty bands): 10 min on 4 vCPUs (AMD EPYC)."]}}